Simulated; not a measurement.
{"formula": "CaIn2S4", "space_group": "Cccm", "property": "point defect", "of": {"defect": "N on S's site", "site": ["S", "8l", 0.2117, 0.9292, 0]}, "method": {"name": "r²SCAN supercell at one k-point, searched from several starting structures in PBEsol, corrected for its size, and set against HSE06's band edges", "program": "VASP 6.6.1, with our DFT code for the band edges and the permittivity, and pydefect 0.10.1 for the correction", "known_error": "Twenty-four acceptors' levels were 0.26 eV from measured ones on average, and mostly too deep; formation energies were 0.5 eV off for Schottky and Frenkel pairs, nearly all in halides, and a like calculation of neutral oxygen vacancies was 0.8 eV off."}, "notes": ["N₂ is taken as no richer than at 1000 K and 1 bar, and all else is at 0 K.", "The remaining notes are on the crystal's structure and ground state.", "The gap in r²SCAN is typically 20 to 30% too narrow, by our tests."], "caution": "Some of these results are doubtful; see the notes after them.", "values": {"host_band_gap_eV": 3.11, "stable_charges": [2, 1, -1], "further_charges_may_be_stable": true, "transition_levels": [{"charges": "+2/+1", "above_valence_band_eV": 0.7, "below_conduction_band_eV": 2.41}, {"charges": "+1/-1", "above_valence_band_eV": 1.26, "below_conduction_band_eV": 1.85}], "formation_energy_with_fermi_level_at_valence_band_top_eV": {"+3": 1.49, "+2": 1.41, "+1": 2.11, "0": 3.4, "-1": 4.63}, "formation_energy_with_fermi_level_in_mid_gap_eV": 3.07, "growth_for_these_energies": {"favours_the_defect": "most", "chemical_potentials_from_elements_at_0_K_eV": {"N": -1.03, "S": -1.03}, "in_equilibrium_with": ["the phases into which the crystal would decompose, in its place", "N₂ gas at 1000 K and 1 bar", "solid In₂S₃ from the Materials Project", "solid InS from the Materials Project"]}, "unpaired_electrons": {"+2": 1, "+1": 0, "-1": 0}, "capture_of_a_carrier": {"charge_before": 0, "captures": "electron", "zero_phonon_line_eV": 1.88, "relaxation_energy_eV": 1.09, "mean_phonon_energy_meV": 20, "huang_rhys_factor": 53.1, "classical_barrier_to_nonradiative_capture_eV": 0.14, "emission_peak_if_radiative_eV": 0.79, "emission_width_at_300_K_eV": 0.57}}, "structure": {"cell": {"a": 6.544, "b": 10.208, "c": 10.259}, "sites": [["Ca", "4a", 0, 0, 0.25], ["In", "8l", 0.0036, 0.2813, 0], ["S", "8k", 0.25, 0.25, 0.1818], ["S", "8l", 0.2117, 0.9292, 0]], "relaxed_in": "r²SCAN", "starting_structure": "a calculated one from the Open Quantum Materials Database"}, "ground_state": {"method": "r²SCAN", "program": "our DFT code", "energy_above_hull_meV_per_atom": 41, "magnetic_order": "none"}, "notes_on_the_results": {"notes": ["Charges from +3 to −1 were calculated, in a supercell of 56 atoms whose images lie 12.1 Å apart. There, at one mean-value k-point, away from Γ, VASP relaxed 19 defect structures with PBEsol, and then, with r²SCAN, the best at each charge that the defect held. A relaxation stops, often at its first step in the second functional, once it is predicted to gain under 4 meV more in the first or 8 meV in the second, and that gain is counted. One that runs out of steps may have up to 50 meV left. The size correction (after Kumagai and Oba) uses a static permittivity of 10.2 to 14.9 by axis. Of two sites it is on the one that is lowest at a charge of −1, by 0.20 eV in PBEsol. Its other charges were started only there, and on another site its levels may differ.", "Aligned by the mean electrostatic potential, HSE06's valence-band top lies 0.39 eV below r²SCAN's, and its conduction-band bottom 0.09 eV above r²SCAN's, whose gap is 2.63 eV with the supercell's settings. Unless it is said below, a deep level stays put while those edges move, so its depth changes by that edge's shift.", "The level (+1/−1) takes more than one electron at once, but there the charge 0 lies 0.03 eV higher, so near that a negative U isn't shown.", "At a charge of −1, it has 2 In at 2.11 to 2.20 Å and 2 Ca at 2.40 Å, where S had 2 In at 2.43 to 2.57 Å and 2 Ca at 3.00 Å, and lies 0.3 Å off the site. At a charge of +1, it has 1 S at 1.74 Å, 2 In at 2.25 to 2.36 Å and 1 Ca at 2.47 Å, where S had 2 In at 2.43 to 2.57 Å and 2 Ca at 3.00 Å (of which 1 Ca is now 4.94 Å away), and lies 1.9 Å off the site. At a charge of +2, with one unpaired electron and 69% of the atoms' spin on one N, it has 1 S at 1.64 Å, 1 In at 2.27 Å and 1 Ca at 2.50 Å, where S had 2 In at 2.43 to 2.57 Å and 2 Ca at 3.00 Å (of which 1 Ca is now 5.28 Å away and 1 In is now 3.50 Å away), and lies 2.1 Å off the site, and one In atom has moved 0.8 Å away from the defect's site.", "At a charge of +3 it or the atoms near it can rearrange, but the best such structure that was found misses being stable by 0.08 eV where it comes nearest: it has 1 S at 1.58 Å, 1 In at 2.25 Å and 1 Ca at 2.56 Å, where S had 2 In at 2.43 to 2.57 Å and 2 Ca at 3.00 Å (of which 1 Ca is now 5.12 Å away and 1 In is now 3.56 Å away), and lies 2.0 Å off the site, and one S atom has moved 1.1 Å off its site.", "These energies put the crystal 41 meV per atom above its competing phases of other formulas, so it is taken as level with them, which narrows the chemical potentials' range or fixes them.", "At a charge of 0 the defect can capture an electron from the conduction-band bottom, which frees 1.88 eV. The atoms then move, by 7.8 amu^½ Å in mass-weighted distance, and give 1.09 eV to phonons, so the emission peaks at 0.79 eV. Of that relaxation, 0.21 eV is the correction for the cell's size, mostly for the ions' polarisation beyond it. The motion and its forces are only those within the cell. By the forces that set off that motion, the phonons' mean energy is 20 meV, and so the Huang–Rhys factor is 53. That makes the band 0.35 eV wide at half its height in the cold, and 0.57 eV at 300 K. The two states' parabolas cross 0.14 eV up, which is the classical barrier to capture without light. Any error in HSE06's gap passes into these energies. This capture is at the level (0/−1), 1.23 eV above the valence-band top and 1.88 eV below the conduction-band bottom. That isn't among the levels above, since the state at a charge of 0 misses being stable by 0.03 eV where it comes nearest. In that state, with one unpaired electron and 83% of the atoms' spin on one N, it has 2 In at 2.13 to 2.21 Å and 1 Ca at 2.43 Å, where S had 2 In at 2.43 to 2.57 Å and 2 Ca at 3.00 Å (of which 1 Ca is now 3.83 Å away), and lies 0.7 Å off the site. Stiff modes rule the phonons' mean energy, so the Huang–Rhys factor is a lower bound. In our tests in GaN, this method's emission peaks were 0.15 to 0.9 eV too low.", "At a charge of +2 it has moved so far that it is really an interstitial beside a vacancy. Only the nearest neighbours are listed, so longer bonds may be left out. HSE06 often makes so wide a gap too narrow, by a few tenths of an eV or, in the widest, by over 2 eV, so levels may lie further from one edge or both than is given, and one just inside the true gap may be missed. The edges' error also passes into the formation energies of charged states, and of those with a shallow or localised carrier."]}, "run_times": {"this_property": ["Our DFT code, r²SCAN single point (14 atoms, 32 k-points): 16 s on 4 vCPUs (Intel Xeon).", "Our DFT code, HSE06 single point with band energies (14 atoms, 32 k-points, bands at 4 k-points): 4.3 min on 16 vCPUs (Intel Xeon).", "Our DFT code, r²SCAN single point with band energies (14 atoms, 75 k-points, bands at 4 k-points): 28 s on 4 vCPUs (Intel Xeon).", "Our DFT code, r²SCAN DFPT Γ-point phonons, permittivity and Born charges with their ground state (14 atoms, 48 k-points, further k-points of its own for the field's response): 32 s on 16 vCPUs (AMD EPYC).", "pydefect, finite-size charge corrections, 22 runs: 2 to 3 s each on 4 vCPUs (AMD EPYC), summing to 52 s.", "Its runs, timed or not, include those on the perfect crystal, and any on an element, but not those behind its hull of competing phases."]}}